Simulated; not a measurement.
{"formula": "Sb2AsP", "space_group": "Pm", "property": "optical response and colour of a metal", "method": {"name": "r²SCAN+rVV10", "program": "dft", "known_error": "In our tests on 21 metals, its reflectance near 633 nm missed the measured one by 4 percentage points in the median, but by 19 to 28 in copper, TiN and AuAl₂, and in an earlier test by 38 in VN."}, "notes": ["The spectrum is that of independent particles, without local fields or spin–orbit coupling. The free electrons' damping isn't calculated, but taken as 0.1 eV. The transitions between bands are smeared by 0.1 eV, and their lifetimes, which would smooth peaks and dips, are left out.", "A reflectance is a flat surface's at normal incidence, and the colour is that of its mirror reflection in daylight. They and ε are means over polarisations. The film is free-standing and has that mean ε, and the sunlight is AM1.5G. The sphere is far smaller than the wavelength, and a value for a range is a mean over photon energy.", "The lowest plasmon is taken as the first energy at which ε₁ rises through zero with an ε₂ under 2, or under 5 if that zero is sharp. The strongest peak of energy loss can lie far higher. Over 8 eV ε₁ often grazes zero, so the plasmon can be many eV wide, and another zero could have counted. Its energy hasn't been tested against measurement."], "structure": {"cell": {"a": 4.253, "b": 3.992, "c": 5.839, "beta": 95.01}, "sites": [["Sb", "1a", 0, 0, 0], ["Sb", "1b", 0.4889, 0.5, 0.4875], ["As", "1a", 0.9237, 0, 0.5298], ["P", "1b", 0.407, 0.5, 0.0386]], "relaxed_in": "r²SCAN+rVV10", "starting_structure": "a calculated one from the Alexandria database"}, "values": {"unscreened_plasma_energy_of_free_electrons_eV": 2.13, "polarisation_of_plasmon_and_onset": "none, as they are those of the mean ε", "lowest_plasmon_eV": 17.31, "interband_onset_eV": null, "reflectance_percent": {"450 nm": 69, "550 nm": 63, "633 nm": 63, "650 nm": 63}, "permittivity_at_633_nm": {"ε1": 2.5, "ε2": 36}, "interband_ε2": {"0.5 eV": 56, "0.75 eV": 50, "1 eV": 47, "1.25 eV": 48, "1.5 eV": 46, "2 eV": 35, "3 eV": 22, "5 eV": 6.5}, "colour_CIELAB": {"L*": 84, "a*": 1, "b*": -4, "C*": 4}, "sunlight_absorbed_by_an_opaque_piece_percent": 36, "daylight_through_a_10_nm_film_percent": 12, "width_of_hyperbolic_range_eV": 0.0, "absorption_of_a_small_sphere_in_water_um2_per_um3": {"400 to 700 nm": 7.8, "700 to 1350 nm": 2.5}, "mean_interband_ε2_from_800_to_2500_nm": 49}, "ground_state": {"method": "r²SCAN+rVV10", "program": "dft", "energy_above_hull_meV_per_atom": 48, "magnetic_order": "none"}, "notes_on_the_results": {"notes": ["The mean ε₁ first rises through zero at 0.18 eV, but with an ε₂ of 100 that is too damped to count as a plasmon. The lowest zero that is sharp, or has little loss, is the plasmon at 17.31 eV.", "The mean ε₂ of the transitions between bands is already over 1 at 0.3 eV, the lowest energy that is looked at, so no onset is given. A clear window, in which it stays under 1 just above the plasmon, is looked for only where the plasmon lies under 5 eV.", "At 633 nm, by axis, ε is −7.4 + 36i at 33° from c, −4.5 + 42i along b and 19 + 30i at 28° from a. Depending on the polarisation, the reflectance runs from 55 to 66%, a contrast of 11 points.", "The absorption of a small sphere of it in water has no strong, clear peak between 0.5 and 5 eV, but rises to 82 μm² per μm³ by 5 eV. The sphere's plasmon needs ε₁ near −3.5 and a small ε₂.", "From 1.53 eV to 2.61 eV, ε₁ is negative for one polarisation and positive for another. But to count as hyperbolic it has to be larger in size than ε₂ in both, and no such range is 0.05 eV wide. Within that stretch it comes nearest at 2.46 eV, where ε is −10 + 32i along b and 14 + 43i at 42° from c."]}, "run_times": {"this_property": ["r²SCAN+rVV10 single point with independent-particle optics (4 atoms, 576 k-points, 56 bands, k·p interpolation between the k-points): 74 s on 4 vCPUs (AMD EPYC)."]}}